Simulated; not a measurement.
{"formula": "YCu5Al7", "space_group": "Imm2", "property": "electric field gradients and quadrupole couplings", "method": {"name": "r²SCAN", "program": "dft", "known_error": "In our tests on 74 crystals, 83 quadrupole couplings of various elements lay typically 10% from the measured ones, and within 25% four times in five, though small ones can be far off."}, "notes": ["The gradients are for atoms at rest. Vzz is the tensor's principal value of largest size. A coupling is the size of eQVzz/h, for the isotope's tabulated quadrupole moment Q (Stone, IAEA, INDC(NDS)-0833, 2021). A site's number counts its element's sites in the structure's order."], "caution": "Some of these results are doubtful; see the notes after them.", "structure": {"cell": {"a": 5.074, "b": 8.678, "c": 8.626}, "sites": [["Y", "2a", 0, 0, 0], ["Cu", "2b", 0, 0.5, 0.2732], ["Cu", "8e", 0.2486, 0.2526, 0.7475], ["Al", "2a", 0, 0, 0.3501], ["Al", "2a", 0, 0, 0.655], ["Al", "2b", 0, 0.5, 0.7265], ["Al", "4d", 0, 0.2899, 0.4924], ["Al", "4d", 0, 0.3481, 0.0074]], "relaxed_in": "r²SCAN", "starting_structure": "a calculated one from the Materials Project"}, "values": {"sites": {"Y": {"Vzz_1e21_V_per_m2": 0.24, "asymmetry": 0.52}, "Cu1": {"Vzz_1e21_V_per_m2": 3.39, "asymmetry": 0.39, "Vzz_axis": "along c", "isotope": "63Cu", "quadrupole_coupling_size_MHz": 18.0, "highest_NQR_line_MHz": 9.24}, "Cu2": {"Vzz_1e21_V_per_m2": 2.52, "asymmetry": 0.64, "Vzz_axis": "at 45° to its shortest bond (to Al)", "isotope": "63Cu", "quadrupole_coupling_size_MHz": 13.4, "highest_NQR_line_MHz": 7.16}, "Al1": {"Vzz_1e21_V_per_m2": 1.85, "asymmetry": 0.65, "isotope": "27Al", "quadrupole_coupling_size_MHz": 6.57, "highest_NQR_line_MHz": 1.84}, "Al2": {"Vzz_1e21_V_per_m2": -1.29, "asymmetry": 0.93, "isotope": "27Al", "quadrupole_coupling_size_MHz": 4.58, "highest_NQR_line_MHz": 1.23}, "Al3": {"Vzz_1e21_V_per_m2": 1.56, "asymmetry": 0.16, "isotope": "27Al", "quadrupole_coupling_size_MHz": 5.54, "highest_NQR_line_MHz": 1.65}, "Al4": {"Vzz_1e21_V_per_m2": 1.96, "asymmetry": 0.19, "isotope": "27Al", "quadrupole_coupling_size_MHz": 6.95, "highest_NQR_line_MHz": 2.07}, "Al5": {"Vzz_1e21_V_per_m2": 1.84, "asymmetry": 0.39, "isotope": "27Al", "quadrupole_coupling_size_MHz": 6.53, "highest_NQR_line_MHz": 1.9}}}, "ground_state": {"method": "r²SCAN", "program": "dft", "energy_above_hull_meV_per_atom": 0, "magnetic_order": "none"}, "notes_on_the_results": {"notes": ["At Cu2, a coarser mesh of k-points changes the gradient by 7%.", "By Löwdin's projections, Cu1's d orbitals hold 9.72 electrons, and dxy + dx²−y² − (dxz + dyz)/2 − dz² is +0.02, with z along the axis of Vzz; Cu2's d orbitals hold 9.71 electrons, and dxy + dx²−y² − (dxz + dyz)/2 − dz² is +0.02, with z along the axis of Vzz. These counts move charge from anions to cations, so they compare only between sites with like neighbours, and to about 0.03 electron. A positive imbalance makes Vzz more positive, but uneven p orbitals, which aren't counted, often outweigh it.", "At Y, Al1, Al2, Al3, Al4 and Al5, a coarser mesh of k-points may change the gradient by up to a quarter, or by 0.04 × 10²¹ V/m² where it is small.", "Where the asymmetry is near 1, Vzz's sign and axis say little."]}, "run_times": {"this_property": ["r²SCAN single point with electric field gradients, 2 runs (13 atoms): 13 s (500 k-points) and 21 s (1,215 k-points) on 16 vCPUs (AMD EPYC).", "r²SCAN single point (13 atoms, 500 k-points): 18 s on 16 vCPUs (AMD EPYC).", "Together these used 14 vCPU-minutes."]}}